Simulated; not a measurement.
{"formula": "BaRuO4", "space_group": "P2_1/c", "property": "dielectric response", "method": {"name": "r²SCAN finite displacements for the vibrations and the Born charges, by forces and Berry phases, and HSE06 perturbation theory for the electronic permittivity, at 0 K, in its magnetic order", "program": "dft", "known_error": "In our tests of this method on magnetic insulators in which HSE06 gave a value, most of them with a U, the electronic permittivity was typically 5% from the measured one (12 crystals, whose mean errors reached 10%), and the static one typically 7% (15, many measured at room temperature, whose mean errors reached 21%), but no tested crystal had a moment on a 4d or 5d metal."}, "notes": ["Perturbation theory here doesn't take r²SCAN with spin, so the electronic permittivity is HSE06's, on the same structure.", "The indices and the reflectance, at normal incidence, hold well below the gap and above the vibrations, and the polarisability is by Clausius and Mossotti's relation. A single permittivity is a mean over directions, and the single index and the reflectance follow from the mean electronic permittivity. The principal indices are listed lowest first, and the birefringence is their spread.", "Tensors have x along a and y in the plane of a and b, and a Born tensor is that of the atom at its site's listed position, with a row for each direction of the field. An element's sites are numbered in the structure's order.", "The listed frequencies are harmonic, at Γ and transverse, with each degenerate set given once. Stability away from Γ wasn't calculated.", "The remaining notes are on the crystal's structure and ground state.", "r²SCAN can choose the wrong magnetic order, or give one to a crystal that really has none."], "caution": "Some of these results are doubtful; see the notes after them.", "values": {"static_permittivity": 12.8, "electronic_permittivity": 3.49, "ionic_permittivity": 9.27, "refractive_index": 1.87, "principal_refractive_indices": [1.826, 1.846, 1.929], "birefringence": 0.103, "reflectance_below_the_gap": 0.092, "electronic_polarisability_Å3_per_formula_unit": 11.2, "static_permittivity_tensor": [[17.7, 0, 2.8], [0, 9.12, 0], [2.8, 0, 11.5]], "electronic_permittivity_tensor": [[3.72, 0, 0], [0, 3.33, 0], [0, 0, 3.41]], "born_charges_e": [{"site": "Ba", "mean": 3.02, "tensor": [[3.12, 0.54, 0.03], [-0.01, 2.98, -0.1], [-0.01, -0.32, 2.95]]}, {"site": "Ru", "mean": 3.58, "tensor": [[4.16, -0.19, -0.04], [0.06, 3.21, 0.1], [-0.01, 0.08, 3.36]]}, {"site": "O1", "mean": -1.74, "tensor": [[-1.7, -0.9, -0.35], [-0.82, -2.03, -0.37], [-0.24, -0.26, -1.5]]}, {"site": "O2", "mean": -1.64, "tensor": [[-1.93, -0.73, 0.24], [-0.89, -2.18, 0.24], [0.24, 0.36, -0.8]]}, {"site": "O3", "mean": -1.61, "tensor": [[-1.76, 0.4, 0.81], [0.26, -1.09, -0.48], [0.77, -0.35, -1.96]]}, {"site": "O4", "mean": -1.61, "tensor": [[-1.88, 0.23, -0.69], [0.32, -0.89, 0.51], [-0.75, 0.54, -2.05]]}], "infrared_active_frequencies_cm-1": [50, 62, 69, 73, 76, 88, 106, 110, 112, 124, 142, 153, 162, 167, 182, 224, 233, 236, 241, 271, 274, 280, 284, 319, 324, 745, 754, 775, 782, 811, 813, 850, 850], "permittivity_that_each_adds": [0.01, 1.22, 0.14, 0.07, 2.08, 0.15, 0.0, 1.89, 1.07, 0.52, 0.01, 0.0, 0.07, 0.02, 0.06, 0.36, 0.03, 0.22, 0.51, 0.07, 0.0, 0.1, 0.0, 0.02, 0.05, 0.12, 0.17, 0.16, 0.0, 0.03, 0.11, 0.0, 0.0], "other_optical_frequencies_cm-1": [35, 47, 51, 52, 62, 76, 81, 90, 93, 99, 101, 113, 125, 140, 148, 167, 173, 180, 229, 235, 253, 266, 270, 271, 281, 285, 299, 329, 763, 773, 783, 788, 793, 803, 852, 858], "highest_polar_longitudinal_frequency_cm-1": 867}, "structure": {"cell": {"a": 7.259, "b": 7.825, "c": 9.084, "beta": 126.69}, "sites": [["Ba", "4e", 0.1707, 0.1571, 0.2771], ["Ru", "4e", 0.3103, 0.6698, 0.1965], ["O", "4e", 0.1079, 0.6602, 0.6124], ["O", "4e", 0.1976, 0.5028, 0.251], ["O", "4e", 0.3222, 0.621, 0.0111], ["O", "4e", 0.4034, 0.2264, 0.1272]], "relaxed_in": "r²SCAN", "starting_structure": "a calculated one from the Alexandria database"}, "ground_state": {"method": "r²SCAN", "program": "dft", "energy_above_hull_meV_per_atom": 2, "magnetic_order": "antiferromagnetic"}, "notes_on_the_results": {"notes": ["Of the 9.27 that the ions add to the mean permittivity, 2.08 comes from the vibration at 76 cm⁻¹ (kinetic energy 57% O, 23% Ru and 20% Ba), 1.89 from that at 110 cm⁻¹ (64% Ba, 24% O and 12% Ru) and 1.22 from that at 62 cm⁻¹ (52% Ba, 27% Ru and 22% O). The polar vibrations' mean frequency, weighted by what each adds and taken over inverse squares, is 94 cm⁻¹.", "The lowest optical vibration's kinetic energy is 52% Ba, 36% Ru and 12% O, and the highest one's 100% O.", "Where the gap without exact exchange is narrow or closed, as it is here, HSE06's electronic permittivity can be far off.", "The structure's symmetry forbids piezoelectricity.", "For comparison, the crystal was relaxed again and calculated wholly in PBEsol, with a U of 3.5 eV on Ru. Its volume there is 2.6% smaller. Its gap on the k-mesh is then 1.12 eV. That gives a mean electronic permittivity of 4.33 and a static one of 15.0, with the lowest vibration at 30 cm⁻¹. That relaxation, and any run in PBEsol with phonons or Berry phases, count in this record's times, but not in its values.", "The remaining notes are on the crystal's structure and ground state.", "Without a U, the gap in r²SCAN of a compound with moments on an open d shell can be several times too narrow.", "The ground state leaves out spin–orbit coupling, which is strong on Ru, and can change or remove the moments, and with them the order and any gap."]}, "run_times": {"this_property": ["r²SCAN finite-difference Γ-point phonons with their ground state (48 atoms, 36 k-points, spin-polarised): 33 min on 16 vCPUs (AMD EPYC).", "r²SCAN single point with Berry-phase polarisation, 37 runs (48 atoms, 80 k-points, spin-polarised): 6.2 to 18 min each on 16 vCPUs, summing to 9.2 h.", "HSE06 single point (48 atoms, 12 k-points, spin-polarised): 1.7 min on 16 vCPUs (AMD EPYC).", "HSE06 DFPT permittivity and Born charges with their ground state (48 atoms, 12 k-points, further k-points of its own for the field's response, spin-polarised): 25 min on 32 vCPUs (AMD EPYC).", "PBEsol+U single point, 3 runs (48 atoms, spin-polarised): from 13 s to 49 s (both of those: 18 k-points) on 16 vCPUs, summing to 87 s.", "PBEsol+U search for the lowest filling of the orbitals (48 atoms, 4 k-points, spin-polarised, light settings): 20 s on 4 vCPUs (AMD EPYC).", "PBEsol+U relaxation (48 atoms, 18 k-points, spin-polarised, 6 steps): 27 s on 16 vCPUs (AMD EPYC).", "PBEsol+U single point with band energies, 3 runs (48 atoms, 60 k-points, spin-polarised): from 35 s (bands at 15 k-points) to 75 s (bands at 59 k-points) on 16 vCPUs (AMD EPYC), summing to 2.9 min.", "PBEsol+U DFPT Γ-point phonons, permittivity and Born charges with their ground state (48 atoms, 36 k-points, further k-points of its own for the field's response, spin-polarised): 21 min on 16 vCPUs (AMD EPYC).", "Together these used 177 vCPU-hours."]}}